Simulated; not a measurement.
{"formula": "TlCd(NO2)3", "space_group": "R3", "property": "effective masses", "method": {"name": "r²SCAN without spin–orbit coupling or phonons, as the bare bands' conductivity masses, averaged over each edge's carriers at 300 K", "program": "The DFT code and BoltzTraP2 26.3.1"}, "notes": ["A carrier's mass is the harmonic mean over directions.", "The distance to the next band is the least at one k-point, among the states within 0.1 eV of the edge.", "Spin–orbit coupling on its heavy atoms can change the masses markedly.", "Coordinates of k are in the reciprocal axes of the conventional cell.", "The remaining notes are on the crystal's structure and ground state.", "The gap of an oxide of Zn, Cd, In or tetravalent Sn in r²SCAN is often half the real one.", "With spin–orbit coupling a gap in r²SCAN is usually too narrow, so it needn't be nearer the real one than the gap without."], "caution": "Some of these results are doubtful; see the notes after them.", "values": {"electron_mass_mₑ": 3.3, "electron_masses_by_direction_mₑ": {"in the ab plane": 3.1, "along c": 4.0}, "electron_density_of_states_mass_mₑ": 4.6, "effective_density_of_conduction_states_at_300_K_per_cm3": 2.4e+20, "conduction_bottom_at": "near k = (0, 0, 0.3)", "distance_to_the_next_conduction_band_eV": 0.0, "hole_mass_mₑ": 1.8, "hole_masses_by_direction_mₑ": {"in the ab plane": 1.8, "along c": 1.9}, "hole_density_of_states_mass_mₑ": 7.9, "effective_density_of_valence_states_at_300_K_per_cm3": 5.5e+20, "valence_top_at": "Γ", "distance_to_the_next_valence_band_eV": 0.0}, "structure": {"cell": {"a": 7.615, "c": 9.151}, "sites": [["Tl", "3a", 0, 0, 0], ["Cd", "3a", 0, 0, 0.4758], ["N", "9b", 0.1699, 0.7814, 0.32], ["O", "9b", 0.0013, 0.7671, 0.2945], ["O", "9b", 0.1119, 0.3764, 0.4265]], "relaxed_in": "r²SCAN", "starting_structure": "a calculated one from the Materials Project"}, "ground_state": {"method": "r²SCAN", "program": "dft", "energy_above_hull_meV_per_atom": 106, "magnetic_order": "none"}, "notes_on_the_results": {"notes": ["Two bands meet at the valence top.", "The remaining notes are on the crystal's structure and ground state.", "Learned potentials relaxed some other structures of this formula and put them higher, and DFT didn't calculate them, so one may still be lower."], "on_the_method": {"known_error": "We have no test on bands as narrow as its electrons', whose masses depend strongly on the functional, and whose real carriers often hop as small polarons."}}, "run_times": {"this_property": ["r²SCAN single point with band energies, 2 runs (11 atoms, 54 k-points): 7 s (bands at 2 k-points) and 16 s (bands at 78 k-points) on 4 vCPUs (AMD EPYC).", "r²SCAN single point with band energies, 4 runs (11 atoms, 54 k-points): from 13 s (bands at 296 k-points) to 20 s (bands at 320 k-points) on 16 vCPUs (AMD EPYC), summing to 64 s.", "BoltzTraP2, band interpolation and Boltzmann transport (11 atoms, 5 bands, 606 irreducible k-points): 7 s on 4 vCPUs (Intel Xeon).", "Together these used 19 vCPU-minutes."]}}